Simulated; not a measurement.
{"formula": "Fe2TeSe", "space_group": "P4mm", "property": "one free layer's structure and bands, and the energy to peel it off the crystal", "method": {"name": "r²SCAN+rVV10, with HSE06 for the gap that is marked so", "program": "dft", "known_error": "Layers with moments or a Hubbard U are all but untested against measurement, and in our tests of r²SCAN+rVV10 on others its exfoliation energies lay within the wide scatter of measurements for three crystals and 35% under the one measurement for a fourth, the gaps of 11 monolayers were on average a fifth narrower than tunnelling spectra give on a substrate (which itself narrows them), and the ionisation energies of three dichalcogenides were within 0.15 eV of the usual values on a substrate, so that with the narrow gaps their affinities came out 0.4 to 0.6 eV too large, while wide-gap BN's ionisation energy was 1.5 eV too small. Those tests were all without HSE06."}, "notes": ["The gap is called direct or indirect in the zone of the layer's magnetic cell.", "The layer's other figures leave out spin–orbit coupling.", "The free layer keeps the order of spins that it has within the crystal, and no other was tried.", "The shortest contact between the crystal's layers is Te–Se.", "The layer was relaxed with about 14 Å of vacuum between its images, keeping its symmetry, and wasn't tested for distortions or unstable vibrations. Its cell is converged to about 0.3% by its stress, with any steps made between relaxations in fixed cells.", "The space group and the ground state are the bulk crystal's, as are the sizes of the errors in the later notes, though their warnings about the method hold for the layer too.", "The remaining notes are on the crystal's structure and ground state.", "In square sheets of Fe in tetrahedra, r²SCAN gives moments that are too large, and often a gap. Real crystals with such sheets are mostly metals, with smaller moments or, as in FeSe and LiFeAs, no magnetic order.", "r²SCAN+rVV10 can choose the wrong magnetic order, or give one to a crystal that really has none."], "caution": "Some of these results are doubtful; see the notes after them.", "structure": {"free_layer": {"layer_group_in_its_standard_setting": "p4mm", "cell": {"a": 7.735, "b": 7.735, "gamma": 90.0}, "columns": ["element", "x", "y", "height_Å", "moment_within_its_sphere_μB"], "atoms": [["Fe", 0.0, 0.267, -0.247, -3.09], ["Fe", 0.0, 0.733, -0.247, -3.09], ["Fe", 0.233, 0.5, -0.247, -3.09], ["Fe", 0.267, 0.0, -0.247, 3.09], ["Fe", 0.5, 0.233, -0.247, 3.09], ["Fe", 0.5, 0.767, -0.247, 3.09], ["Fe", 0.733, 0.0, -0.247, 3.09], ["Fe", 0.767, 0.5, -0.247, -3.09], ["Te", 0.0, 0.0, 1.403, 0.0], ["Te", 0.5, 0.5, 1.403, 0.0], ["Te", 0.0, 0.5, 1.717, -0.17], ["Te", 0.5, 0.0, 1.717, 0.17], ["Se", 0.25, 0.25, -1.717, 0.0], ["Se", 0.25, 0.75, -1.717, 0.0], ["Se", 0.75, 0.25, -1.717, 0.0], ["Se", 0.75, 0.75, -1.717, 0.0]], "relaxed_in": "r²SCAN+rVV10"}, "bulk_crystal": {"cell": {"a": 5.469, "c": 6.096}, "sites": [["Fe", "4d", 0.2671, 0.2671, 0.6122], ["Te", "1a", 0, 0, 0.3409], ["Te", "1b", 0.5, 0.5, 0.2918], ["Se", "2c", 0.5, 0, 0.8534]], "relaxed_in": "r²SCAN+rVV10", "starting_structure": "a calculated one from the Alexandria database"}}, "values": {"exfoliation_energy_meV_per_Å2": 21.0, "exfoliation_energy_meV_per_atom": 79, "layer_band_gap_eV": 0.17, "layer_gap_is_direct": true, "layer_valence_top_at": "Γ", "layer_conduction_bottom_at": "Γ", "layer_band_gap_hse06_eV": 1.08, "layer_band_gap_with_spin_orbit_eV": 0.08, "layer_ionisation_energy_eV": 4.74, "layer_electron_affinity_eV": 4.57, "layer_magnetic_order": "antiferromagnetic", "layer_thickness_between_outermost_nuclei_Å": 3.43, "layer_strain_when_freed_percent": 0.0, "layer_spacing_in_the_crystal_Å": 6.1, "shortest_contact_between_layers_Å": 3.82}, "ground_state": {"method": "r²SCAN+rVV10", "program": "dft", "energy_above_hull_meV_per_atom": 0, "magnetic_order": "antiferromagnetic"}, "notes_on_the_results": {"notes": ["Where the edges lie is less sure than the gap, since other valleys may come close.", "In HSE06, by the DFT code, at the same positions and without spin–orbit coupling, the layer's gap is 1.08 eV. The crystal's gap in HSE06 is 0.98 eV.", "In the DFT code's r²SCAN+rVV10, the layer's gap is 0.08 eV with spin–orbit coupling and 0.17 eV without. The gaps alone don't show whether it has inverted the bands. The run with the coupling was started with the spins along the layer's normal.", "The cell given is the layer's magnetic one, with 2 times the area of its chemical cell.", "The remaining notes are on the crystal's structure and ground state.", "The crystal's relaxation began in space group P4mm with 4 atoms in the primitive cell, and didn't keep that symmetry."]}, "run_times": {"this_property": ["r²SCAN+rVV10 single point, 5 runs (16 atoms, spin-polarised): from 18 s (49 k-points, cell with vacuum) to 72 s (539 k-points) on 16 vCPUs (AMD EPYC), summing to 3.7 min.", "r²SCAN+rVV10 single point (16 atoms, 16 k-points, spin-polarised, cell with vacuum): 35 s on 4 vCPUs (AMD EPYC).", "r²SCAN+rVV10 relaxation in a fixed cell, 2 runs (16 atoms, 49 k-points, spin-polarised, cell with vacuum, 5 steps): 31 to 33 s each on 16 vCPUs (AMD EPYC).", "r²SCAN+rVV10 single point with band energies, 7 runs (16 atoms, 16 k-points, spin-polarised, cell with vacuum): from 15 s (bands at 3 k-points) to 50 s (bands at 30 k-points) on 16 vCPUs (AMD EPYC), summing to 3.4 min.", "HSE06 single point (16 atoms, 8 k-points, spin-polarised, cell with vacuum): 35 s on 32 vCPUs (AMD EPYC).", "HSE06 single point with band energies (16 atoms, 36 k-points, bands at 5 k-points, spin-polarised): 80 s on 16 vCPUs (AMD EPYC).", "HSE06 single point with band energies (16 atoms, 36 k-points, bands at 5 k-points, spin-polarised): 2.1 min on 32 vCPUs (AMD EPYC).", "PBEsol+U single point, 2 runs (16 atoms, 8 k-points, spin-polarised): 5 to 13 s each on 4 vCPUs (AMD EPYC).", "PBEsol+U search for the lowest filling of the orbitals (16 atoms, 8 k-points, spin-polarised, light settings): 89 s on 4 vCPUs (AMD EPYC).", "r²SCAN+rVV10+SOC single point with band energies, 2 runs (16 atoms, 16 k-points, cell with vacuum): 51 s (with a search for the band edges over many further k-points) and 63 s (bands at 9 k-points) on 16 vCPUs (AMD EPYC).", "Together these used 4.7 vCPU-hours."]}}